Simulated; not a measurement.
{"formula": "Ag3PS4", "space_group": "P-43n", "property": "electronic permittivity and Born charges", "method": {"name": "HSE06 perturbation theory, with the ions held, on the structure from r²SCAN", "program": "dft", "known_error": "In our tests of HSE06 on 19 crystals without moments, the electronic permittivity was typically 2% from the measured one, and at worst 35% too low."}, "notes": ["The indices and the reflectance, at normal incidence, hold well below the gap and above the vibrations, and the polarisability is by Clausius and Mossotti's relation.", "Tensors have x along a and y in the plane of a and b, and a Born tensor is that of the atom at its site's listed position, with a row for each direction of the field.", "The structure's stability wasn't tested in HSE06.", "The remaining notes are on the crystal's structure and ground state.", "r²SCAN puts Cu's and Ag's filled d levels too high, so such a compound's gap is typically 0.6 to 1.1 eV too narrow, and can close."], "caution": "Some of these results are doubtful; see the notes after them.", "structure": {"cell": {"a": 6.926}, "sites": [["Ag", "6c", 0.25, 0.5, 0], ["P", "2a", 0, 0, 0], ["S", "8e", 0.1718, 0.1718, 0.1718]], "relaxed_in": "r²SCAN", "starting_structure": "a calculated one from the Open Quantum Materials Database"}, "values": {"electronic_permittivity": 6.06, "refractive_index": 2.46, "principal_refractive_indices": [2.461, 2.461, 2.461], "birefringence": 0.0, "reflectance_below_the_gap": 0.178, "electronic_polarisability_Å3_per_formula_unit": 24.9, "electronic_permittivity_tensor": [[6.06, 0, 0], [0, 6.06, 0], [0, 0, 6.06]], "born_charges_e": [{"site": "Ag", "mean": 1.21, "tensor": [[0.73, 0, 0], [0, 1.44, 0.02], [0, -0.02, 1.44]]}, {"site": "P", "mean": 3.0}, {"site": "S", "mean": -1.65, "tensor": [[-1.65, -0.61, -0.36], [-0.36, -1.65, -0.61], [-0.61, -0.36, -1.65]]}]}, "ground_state": {"method": "r²SCAN", "program": "dft", "energy_above_hull_meV_per_atom": 27, "magnetic_order": "none"}, "notes_on_the_results": {"notes": ["The DFT code puts the error of ε∞ from its k-points at 0.085, or 1.4% of its mean, which is within the 5% that we allow.", "Where the gap without exact exchange is narrow or closed, as it is here, HSE06's electronic permittivity can be far off.", "The remaining notes are on the crystal's structure and ground state.", "The crystal lies 27 meV per atom above another structure of this formula, a measured one (COD 1510028) in space group Pmn2_1."]}, "run_times": {"this_property": ["HSE06 single point (16 atoms, 32 k-points): 20 s on 16 vCPUs (AMD EPYC).", "HSE06 DFPT permittivity and Born charges with their ground state (16 atoms, 32 k-points, 144-point k-mesh for the field's response in a reduced basis, 2×2×2 k-mesh for the exact exchange in that response): 19 min on 32 vCPUs (AMD EPYC).", "Together these used 10 vCPU-hours."]}}